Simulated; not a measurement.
{"formula": "Y2Ni17", "space_group": "P6_3/mmc", "property": "magnetic ground state among collinear orders", "method": {"name": "r²SCAN", "program": "dft", "known_error": "On metals of V to Ni other than oxides and halides in our tests, it told rightly whether a magnet has a net moment or is an antiferromagnet in 82 of 96, made strong magnets' net moments 14% too large on average, and gave moments to 13 of 22 that have no magnetic order. Its competing phases and elements may have used any of our builds. Put on one zero, their energies agreed within 0.13 meV per atom in nine of ten, but about one magnetic run in fifty ended in another state."}, "notes": ["The moments are spins alone, and a site's is that within a sphere whose radius is about 0.4 of its atom's shortest bond.", "A label such as Y1 counts that element's sites, in the structure's order.", "Moments that are too large can reverse the polarisation's sign, as they do in iron.", "In our tests r²SCAN made most magnetic metals' net moments too large, a few by over half. A weak moment can be several times too large, and even a large one may not be real."], "caution": "Some of these results are doubtful; see the notes after them.", "values": {"magnetic_order": "ferromagnetic", "kind_of_order_is_decided_in_this_method": true, "net_moment_μB_per_formula_unit": 9.04, "magnetisation_T": 0.45, "site_moments_μB": {"Y1": -0.1, "Y2": -0.09, "Ni1": 0.62, "Ni2": 0.62, "Ni3": 0.66, "Ni4": 0.59}, "spin_polarisation_at_fermi_level_percent": -67, "list_of_orders": [{"order": "parallel spins", "energy_meV_per_magnetic_atom": 0}, {"order": "spins opposed in none of the Ni3–Ni3 pairs at 2.32 Å and 2/3 at 2.46 Å (0.2 to 0.7 μB on only 88% of the Ni)", "energy_meV_per_magnetic_atom": 24}, {"order": "spins opposed in all of the Ni3–Ni3 pairs at 2.32 Å and all at 2.46 Å (0.4 μB on Ni)", "energy_meV_per_magnetic_atom": 41}, {"order": "no moments", "energy_meV_per_magnetic_atom": 56}]}, "measured": ["Measured: saturation moment per atom 0.242 μB (magnetic measurement).", "Measured: saturation moment per atom 0.26 μB.", "Measured: saturation moment per atom 0.259 μB."], "structure": {"cell": {"a": 8.227, "c": 7.939}, "sites": [["Y", "2b", 0, 0, 0.25], ["Y", "2c", "1/3", "2/3", 0.25], ["Ni", "4f", "1/3", "2/3", 0.6032], ["Ni", "6g", 0.5, 0, 0], ["Ni", "12j", 0.3735, 0.0456, 0.25], ["Ni", "12k", 0.1659, 0.3318, 0.0204]], "relaxed_in": "r²SCAN", "starting_structure": "a calculated one from the Materials Project"}, "ground_state": {"method": "r²SCAN", "program": "dft", "energy_above_hull_meV_per_atom": 12}, "notes_on_the_results": {"notes": ["By their coarse meshes of k-points, the list's energies can be several meV off.", "The polarisation is averaged over about 0.1 eV, and is negative since it favours the minority spin.", "This is the lowest state found from 15 collinear starts. The list's distances and energies, per Ni, are from rougher runs with fewer k-points, on the structure relaxed from parallel spins. With the two compared states relaxed and with the full k-points, the best other state lies 23 meV per Ni higher."]}}